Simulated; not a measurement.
{"formula": "SrCoO2Br", "space_group": "Cmcm", "property": "effective masses", "method": {"name": "r²SCAN+U without spin–orbit coupling or phonons, as the bare bands' conductivity masses, averaged over each edge's carriers at 300 K", "program": "The DFT code and BoltzTraP2 26.3.1"}, "notes": ["A carrier's mass is the harmonic mean over directions.", "The distance to the next band is the least at one k-point, among the states within 0.1 eV of the edge.", "The moments are held in their order, which a real crystal may have lost at 300 K. Another order, even of nearly the same energy, can halve or double a heavy mass.", "Values are capped at 50 mₑ. A heavier mass is only rough, and the interpolation's noise can make it far too light.", "These masses can depend strongly on the U, and with the same U two codes differed by a quarter in one of our tests. Real carriers in such a crystal may hop as small polarons, which are left out.", "Coordinates of k are in the reciprocal axes of the conventional cell.", "The remaining notes are on the crystal's structure and ground state.", "In our tests on oxides, the gap in r²SCAN with a U missed measured ones by 0.5 eV on average, and was about as often too wide as too narrow.", "r²SCAN+U can choose the wrong magnetic order, or give one to a crystal that really has none."], "caution": "Some of these results are doubtful; see the notes after them.", "values": {"electron_mass_mₑ": 1.7, "electron_masses_by_direction_mₑ": {"along c": 0.78, "along a": 2.0, "along b": "over 50"}, "electron_density_of_states_mass_mₑ": 4.0, "effective_density_of_conduction_states_at_300_K_per_cm3": 2e+20, "conduction_bottom_at": "zone-boundary point k = (0.5, 0.5, 0.5)", "distance_to_the_next_conduction_band_of_its_spin_eV": 0.57, "hole_mass_mₑ": 5.1, "hole_masses_by_direction_mₑ": {"along c": 3.1, "along a": 3.9, "along b": "over 50"}, "hole_density_of_states_mass_mₑ": 7.8, "effective_density_of_valence_states_at_300_K_per_cm3": 5.4e+20, "valence_top_at": "zone-boundary point k = (0.5, 0.5, 0.5)", "distance_to_the_next_valence_band_of_its_spin_eV": 0.29}, "structure": {"cell": {"a": 5.606, "b": 12.909, "c": 5.368}, "sites": [["Sr", "4c", 0, 0.1171, 0.25], ["Co", "4c", 0, 0.4885, 0.25], ["O", "8e", 0.2792, 0, 0], ["Br", "4c", 0, 0.7511, 0.25]], "relaxed_in": "r²SCAN+U (U = 2.3 eV on Co)", "starting_structure": "a calculated one from the Alexandria database"}, "ground_state": {"method": "r²SCAN+U", "program": "dft", "energy_above_hull_meV_per_atom": 15, "magnetic_order": "antiferromagnetic"}, "notes_on_the_results": {"notes": ["The conduction band comes within 0.02 eV of its bottom at a point near k = (0.47, 0, 0.5) too.", "Electrons, whose edge lies at the zone-boundary point k = (0.5, 0.5, 0.5): 0.78 mₑ along c, 2.05 along a and 130 along b, with a harmonic mean of 1.70. Their band comes within 0.02 eV of that edge at a point near k = (0.47, 0, 0.5), where the gap counts as direct. Their density-of-states mass, with all bands and valleys, is 3.98 mₑ. At the edge's own wavevector, the next band of its spin lies 0.67 eV higher. Among the states within 0.1 eV of the edge, that vertical distance falls to about 0.57 eV.", "The valence band comes within 0.02 eV of its top at a point near k = (0.47, 0, 0.5) too.", "Holes, whose edge lies at the zone-boundary point k = (0.5, 0.5, 0.5): 3.08 mₑ along c, 3.85 along a and 380 along b, with a harmonic mean of 5.11. Their band comes within 0.02 eV of that edge at a point near k = (0.47, 0, 0.5), where the gap counts as direct. Their density-of-states mass, with all bands and valleys, is 7.76 mₑ. At the edge's own wavevector, the next band of its spin lies 0.37 eV lower. Among the states within 0.1 eV of the edge, that vertical distance falls to about 0.29 eV.", "The gap of these bands, 2.07 eV, is well under HSE06's, 3.53, but HSE06 can overstate the gaps of such compounds, so either may be the nearer."], "on_the_method": {"known_error": "We have no test on magnets or on bands as narrow as its holes', whose masses depend strongly on the functional and the U, and whose real carriers often hop as small polarons."}}, "run_times": {"this_property": ["r²SCAN+U single point with band energies, 5 runs (10 atoms, 200 k-points, spin-polarised): from 21 s (bands at 58 k-points) to 35 s (bands at 320 k-points) on 16 vCPUs (Intel Xeon), summing to 2.4 min.", "r²SCAN+U single point with band energies (10 atoms, 200 k-points, bands at 2 k-points, spin-polarised): 26 s on 4 vCPUs (AMD EPYC).", "BoltzTraP2, band interpolation and Boltzmann transport (10 atoms, 8 bands, 445 irreducible k-points): 5 s on 4 vCPUs (AMD EPYC).", "Together these used 40 vCPU-minutes."]}}